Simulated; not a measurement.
{"material": "I4/m Ti₅Te₄(110) on Fm-3m TiC(100)", "family": "joints between two conductors", "design": {"substrate": "TiC", "film": "Ti5Te4", "fit": 1}, "method": "One abrupt interface between two stoichiometric slabs in vacuum, at 0 K, with the film strained to the substrate. Indices are on the axes of each space group's standard setting. Each crystal was relaxed beforehand in r²SCAN+rVV10 in VASP. The learned potential PET-MAD ranked its faces and endings, and with D3 chose the arrangement, and but for magnetic metals and some other magnets set the film's thinning and inner displacements and each slab's far face, which DFT holds as they are. r²SCAN+rVV10 in our DFT code (PAW, 480 eV, dipole correction) relaxed up to 6 Å on each side of the interface, and the same atoms of each slab alone, for up to three pairs of endings. The values are those of the pair with the highest work of separation less the cost of its two cuts, which is the potential's less what the bare slabs gain in DFT.", "check_against_measurements": {"summary": "The works were compared with published values for 30 pairs. The 6 pairs of solid elements, whose values rest on estimated surface energies, were 0.27 J/m² off (root mean square), but the 24 of a metal on a carbide, nitride or boride, mostly measured as liquid drops and then raised by 28% (the median by which the solid metals' calculated surface energies exceed their liquids' measured surface tensions), were 1.3 J/m² too high on average, and their differences hardly beat predicting none (1.15 against 1.26 J/m²). The work functions of 41 faces, nearly all of elements, were 0.31 eV off, and 0.11 eV too low on average. Works between other compounds, and the distance, are unchecked. About a fifth of the library was added after this comparison: most of its magnets, ordered alloys and semimetals, every crystal of over 24 atoms, and those with Pr, Nd or a noble gas.", "properties": {"work of separation": {"bar": "missed, with an error in a change of 1.18 J/m², against a bar of 0.45 and 1.44 for predicting no change", "least_change_taken_as_resolved": "1.45 J/m²"}, "contact potential": {"bar": "missed, with an error in a change of 0.41 eV, against a bar of 0.30 and 0.82 for predicting no change", "least_change_taken_as_resolved": "0.45 eV"}}}, "warnings": ["Nothing tests how far the two crystals would react in time, or whether this interface could be grown. Other faces, endings or oxygen contents can give very different values."], "substrate": {"formula": "TiC", "space_group": "Fm-3m", "lattice_lengths_A": [4.326, 4.326, 4.326], "face": "(100)", "cells_in_the_ending": 1, "outer_planes_before_relaxing": "TiC, TiC at 2.2 Å", "on_the_relaxed_bare_face": "each element's outermost atom lies at a depth of 0.0 Å for C and 0.1 Å for Ti", "bare_work_function_eV": 4.58}, "film": {"formula": "Ti5Te4", "space_group": "I4/m", "lattice_lengths_A": [10.152, 10.152, 3.738], "face": "(110)", "cells_in_the_ending": 1, "outer_planes_before_relaxing": "TiTe, Te at 0.8 Å, Ti at 2.0 Å, Ti at 2.4 Å", "on_the_relaxed_bare_face": "each element's outermost atom lies at a depth of 0.0 Å for Te and 0.6 Å for Ti", "note": "The lattice lengths are the unstrained crystal's, and the bare levels the strained film's.", "bare_work_function_eV": 3.88}, "fit": "4 cells of Ti₅Te₄(110) on 12 of TiC(100), with [1-13] along [011], in 112.3 Å² and 216 atoms; the film is strained by +3.9% and +0.7% in the plane and −1.2% along its normal", "values": {"work_of_separation_J_per_m2": 0.95, "shortest_distance_across_A": 2.1, "contact_potential_eV": -0.7}, "standard_errors": {}, "definitions": {"work_of_separation_J_per_m2": "The energy to part the interface into two relaxed slabs, with the film still strained.", "shortest_distance_across_A": "The shortest distance between an atom of the substrate and one of the film.", "contact_potential_eV": "The film's work function less the substrate's, on the bare faces that join."}, "search": ["the learned potential PET-MAD, with D3's dispersion, relaxed 32 placings, and has a work of separation of 1.23 J/m² for this one", "TiC ends, before relaxing and in one cell of its face, in TiC, TiC at 2.2 Å", "Ti₅Te₄ ends, before relaxing and in one cell of its face, in TiTe, Te at 0.8 Å, Ti at 2.0 Å, Ti at 2.4 Å"], "other_endings": [], "bonding": "shortest distance across 2.10 Å (Ti–C, the film's atom first); contacts within 1.17 times their covalent radii and 0.7 Å of both atoms' shortest: Ti–C 4.5 per nm² at 2.10–2.67 Å, Ti–Ti 1.8 per nm² at 2.86–2.87 Å, Te–Ti 5.3 per nm² at 2.90–3.33 Å", "structure": {"cell_A": [[9.177, 0.0, 0.0], [0.0, 12.236, 0.0], [0.0, 0.0, 38.4]], "symbols": "Ti C Ti C Ti C Ti C Ti C Ti C Ti C Ti C Ti C Ti C Ti C Ti C Ti C Ti C Ti C Ti C Ti C Ti C Ti C Ti C Ti C Ti C Ti C Ti C Ti C Ti C Ti C Ti C Ti C Ti C Ti C Ti C Ti C Ti C Ti C Ti C Ti C Ti C Ti C Ti C Ti C Ti C Ti C Ti C Ti C Ti C Ti C Ti C Ti C Ti C Ti C Ti C Ti C Ti C Ti C Ti C Ti C Ti C Ti C Ti C Ti C Ti C Ti C Ti C Ti C Ti C Ti C Ti C Ti C Ti C Ti C Ti C Te Ti Te Ti Ti Ti Te Ti Te Te Ti Te Ti Ti Ti Te Ti Te Te Ti Te Ti Ti Ti Te Ti Te Te Ti Te Ti Ti Ti Te Ti Te Te Ti Te Ti Ti Ti Te Ti Te Te Ti Te Ti Ti Ti Te Ti Te Te Ti Te Ti Ti Ti Te Ti Te Te Ti Te Ti Ti Ti Te Ti Te", "substrate_atoms": 144, "positions_from_the_learned_potential_A": [[1.53, 1.53, 6.75], [9.18, 0.0, 6.65], [9.18, 0.0, 8.84], [1.53, 1.53, 8.82], [1.53, 1.53, 10.98], [9.18, 12.23, 10.97], [0.0, 12.23, 13.13], [1.53, 1.53, 13.14], [1.52, 1.53, 15.26], [9.16, 12.23, 15.31], [0.04, 12.18, 17.37], [1.55, 1.5, 17.38], [1.53, 4.59, 6.75], [9.18, 3.06, 6.65], [9.18, 3.06, 8.84], [1.53, 4.59, 8.82], [1.53, 4.59, 10.98], [9.18, 3.06, 10.97], [0.0, 3.06, 13.13], [1.52, 4.59, 13.16], [1.52, 4.59, 15.29], [9.17, 3.05, 15.33], [9.16, 3.06, 17.39], [1.46, 4.58, 17.69], [1.53, 7.65, 6.75], [9.18, 6.12, 6.65], [9.18, 6.12, 8.84], [1.53, 7.65, 8.82], [1.53, 7.65, 10.98], [9.18, 6.12, 10.97], [0.0, 6.12, 13.14], [1.53, 7.65, 13.16], [1.55, 7.65, 15.3], [0.02, 6.12, 15.32], [9.13, 6.17, 17.37], [1.58, 7.68, 17.59], [1.53, 10.71, 6.75], [9.18, 9.18, 6.65], [9.18, 9.18, 8.84], [1.53, 10.71, 8.82], [1.53, 10.71, 10.98], [9.18, 9.18, 10.97], [0.0, 9.17, 13.14], [1.53, 10.7, 13.14], [1.53, 10.71, 15.27], [0.01, 9.17, 15.3], [0.01, 9.18, 17.35], [1.52, 10.73, 17.44], [4.59, 1.53, 6.75], [3.06, 0.0, 6.65], [3.06, 0.0, 8.84], [4.59, 1.53, 8.82], [4.59, 1.53, 10.98], [3.06, 12.23, 10.97], [3.06, 12.24, 13.13], [4.59, 1.53, 13.14], [4.59, 1.53, 15.26], [3.07, 12.22, 15.3], [3.05, 0.04, 17.35], [4.57, 1.55, 17.41], [4.59, 4.59, 6.75], [3.06, 3.06, 6.65], [3.06, 3.06, 8.84], [4.59, 4.59, 8.82], [4.59, 4.59, 10.98], [3.06, 3.06, 10.97], [3.06, 3.06, 13.13], [4.59, 4.59, 13.14], [4.58, 4.59, 15.26], [3.05, 3.06, 15.3], [3.09, 3.02, 17.35], [4.61, 4.56, 17.41], [4.59, 7.65, 6.75], [3.06, 6.12, 6.65], [3.06, 6.12, 8.84], [4.59, 7.65, 8.82], [4.59, 7.65, 10.98], [3.06, 6.12, 10.97], [3.06, 6.12, 13.14], [4.58, 7.64, 13.15], [4.57, 7.65, 15.3], [3.04, 6.11, 15.32], [3.07, 6.1, 17.39], [4.51, 7.62, 17.53], [4.59, 10.71, 6.75], [3.06, 9.18, 6.65], [3.06, 9.18, 8.84], [4.59, 10.71, 8.82], [4.59, 10.71, 10.98], [3.06, 9.18, 10.97], [3.06, 9.17, 13.14], [4.59, 10.7, 13.16], [4.6, 10.71, 15.26], [3.07, 9.19, 15.33], [3.04, 9.22, 17.39], [4.65, 10.74, 17.77], [7.65, 1.53, 6.75], [6.12, 0.0, 6.65], [6.12, 0.0, 8.84], [7.65, 1.53, 8.82], [7.65, 1.53, 10.98], [6.12, 12.23, 10.97], [6.12, 0.0, 13.13], [7.65, 1.53, 13.16], [7.65, 1.53, 15.25], [6.12, 0.0, 15.32], [6.11, 0.03, 17.37], [7.63, 1.54, 17.77], [7.65, 4.59, 6.75], [6.12, 3.06, 6.65], [6.12, 3.06, 8.84], [7.65, 4.59, 8.82], [7.65, 4.59, 10.98], [6.12, 3.06, 10.97], [6.12, 3.06, 13.13], [7.65, 4.59, 13.15], [7.66, 4.59, 15.27], [6.13, 3.05, 15.3], [6.09, 3.1, 17.35], [7.65, 4.61, 17.44], [7.65, 7.65, 6.75], [6.12, 6.12, 6.65], [6.12, 6.12, 8.84], [7.65, 7.65, 8.82], [7.65, 7.65, 10.98], [6.12, 6.12, 10.97], [6.12, 6.12, 13.13], [7.65, 7.64, 13.14], [7.65, 7.65, 15.26], [6.11, 6.12, 15.3], [6.13, 6.1, 17.34], [7.66, 7.65, 17.43], [7.65, 10.71, 6.75], [6.12, 9.18, 6.65], [6.12, 9.18, 8.84], [7.65, 10.71, 8.82], [7.65, 10.71, 10.98], [6.12, 9.18, 10.97], [6.11, 9.17, 13.13], [7.64, 10.7, 13.14], [7.64, 10.7, 15.27], [6.1, 9.17, 15.31], [6.17, 9.14, 17.36], [7.63, 10.67, 17.39], [4.52, 11.5, 31.75], [0.34, 2.65, 31.17], [3.11, 2.93, 30.97], [5.05, 1.27, 29.83], [8.04, 1.38, 29.29], [1.85, 1.49, 28.92], [3.8, 12.06, 27.79], [6.57, 0.09, 27.23], [2.46, 3.44, 26.98], [5.67, 0.79, 24.69], [1.56, 4.14, 24.44], [2.03, 1.38, 23.9], [3.98, 11.89, 22.74], [0.07, 2.9, 22.36], [2.97, 2.99, 21.84], [5.0, 1.28, 20.71], [5.19, 10.77, 19.77], [1.24, 1.91, 20.0], [6.81, 2.32, 31.75], [2.64, 5.71, 31.17], [5.4, 5.99, 30.97], [7.35, 4.33, 29.83], [1.15, 4.44, 29.29], [4.15, 4.55, 28.92], [6.09, 2.89, 27.79], [8.86, 3.15, 27.23], [4.75, 6.5, 26.98], [7.96, 3.85, 24.69], [3.85, 7.2, 24.44], [4.29, 4.42, 23.85], [6.3, 2.72, 22.76], [2.37, 6.0, 22.29], [5.37, 6.07, 21.89], [7.33, 4.32, 20.73], [7.67, 1.58, 19.81], [3.73, 5.0, 20.05], [9.11, 5.38, 31.75], [4.93, 8.77, 31.17], [7.7, 9.05, 30.97], [0.46, 7.39, 29.83], [3.45, 7.5, 29.29], [6.44, 7.61, 28.92], [8.39, 5.95, 27.79], [1.98, 6.21, 27.23], [7.04, 9.56, 26.98], [1.08, 6.91, 24.69], [6.14, 10.26, 24.44], [6.6, 7.49, 23.91], [8.59, 5.8, 22.76], [4.58, 9.0, 22.31], [7.66, 9.12, 21.94], [0.39, 7.36, 20.67], [1.05, 4.67, 19.76], [5.95, 8.1, 20.07], [2.22, 8.44, 31.75], [7.23, 11.83, 31.17], [0.81, 12.11, 30.97], [2.76, 10.45, 29.83], [5.74, 10.56, 29.29], [8.74, 10.66, 28.92], [1.51, 9.01, 27.79], [4.28, 9.27, 27.23], [0.16, 0.38, 26.98], [3.38, 9.97, 24.69], [8.44, 1.08, 24.44], [8.9, 10.55, 23.93], [1.67, 8.83, 22.73], [6.91, 12.05, 22.35], [0.73, 12.21, 21.94], [2.63, 10.46, 20.7], [3.08, 7.69, 19.82], [8.17, 11.1, 20.08]], "relaxed_positions_A": [[1.53, 1.53, 6.75], [9.18, 0.0, 6.65], [9.18, 0.0, 8.84], [1.53, 1.53, 8.82], [1.53, 1.53, 10.98], [9.18, 12.23, 10.97], [0.0, 12.24, 13.13], [1.53, 1.53, 13.14], [1.52, 1.54, 15.27], [9.16, 12.24, 15.31], [0.03, 12.19, 17.37], [1.57, 1.48, 17.41], [1.53, 4.59, 6.75], [9.18, 3.06, 6.65], [9.18, 3.06, 8.84], [1.53, 4.59, 8.82], [1.53, 4.59, 10.98], [9.18, 3.06, 10.97], [-0.0, 3.07, 13.13], [1.52, 4.59, 13.16], [1.52, 4.6, 15.28], [9.17, 3.06, 15.33], [9.16, 3.06, 17.41], [1.46, 4.56, 17.68], [1.53, 7.65, 6.75], [9.18, 6.12, 6.65], [9.18, 6.12, 8.84], [1.53, 7.65, 8.82], [1.53, 7.65, 10.98], [9.18, 6.12, 10.97], [-0.0, 6.12, 13.14], [1.53, 7.65, 13.16], [1.54, 7.65, 15.28], [0.01, 6.13, 15.33], [9.14, 6.16, 17.41], [1.58, 7.69, 17.62], [1.53, 10.71, 6.75], [9.18, 9.18, 6.65], [9.18, 9.18, 8.84], [1.53, 10.71, 8.82], [1.53, 10.71, 10.98], [9.18, 9.18, 10.97], [0.0, 9.18, 13.14], [1.53, 10.71, 13.14], [1.54, 10.7, 15.27], [0.01, 9.17, 15.31], [0.01, 9.19, 17.36], [1.52, 10.73, 17.45], [4.59, 1.53, 6.75], [3.06, 0.0, 6.65], [3.06, 0.0, 8.84], [4.59, 1.53, 8.82], [4.59, 1.53, 10.98], [3.06, 12.23, 10.97], [3.06, 12.24, 13.13], [4.59, 1.53, 13.14], [4.59, 1.53, 15.27], [3.07, 12.23, 15.31], [3.06, 0.02, 17.36], [4.57, 1.56, 17.44], [4.59, 4.59, 6.75], [3.06, 3.06, 6.65], [3.06, 3.06, 8.84], [4.59, 4.59, 8.82], [4.59, 4.59, 10.98], [3.06, 3.06, 10.97], [3.05, 3.06, 13.13], [4.59, 4.59, 13.15], [4.57, 4.59, 15.27], [3.05, 3.07, 15.32], [3.08, 3.02, 17.37], [4.62, 4.56, 17.45], [4.59, 7.65, 6.75], [3.06, 6.12, 6.65], [3.06, 6.12, 8.84], [4.59, 7.65, 8.82], [4.59, 7.65, 10.98], [3.06, 6.12, 10.97], [3.06, 6.12, 13.14], [4.58, 7.65, 13.15], [4.58, 7.66, 15.29], [3.04, 6.11, 15.32], [3.06, 6.1, 17.4], [4.5, 7.61, 17.56], [4.59, 10.71, 6.75], [3.06, 9.18, 6.65], [3.06, 9.18, 8.84], [4.59, 10.71, 8.82], [4.59, 10.71, 10.98], [3.06, 9.18, 10.97], [3.06, 9.17, 13.13], [4.59, 10.71, 13.16], [4.59, 10.71, 15.26], [3.07, 9.19, 15.33], [3.04, 9.22, 17.42], [4.64, 10.74, 17.72], [7.65, 1.53, 6.75], [6.12, 0.0, 6.65], [6.12, 0.0, 8.84], [7.65, 1.53, 8.82], [7.65, 1.53, 10.98], [6.12, 12.23, 10.97], [6.12, 0.0, 13.12], [7.65, 1.53, 13.16], [7.65, 1.54, 15.25], [6.12, 0.01, 15.33], [6.11, 0.03, 17.39], [7.64, 1.53, 17.72], [7.65, 4.59, 6.75], [6.12, 3.06, 6.65], [6.12, 3.06, 8.84], [7.65, 4.59, 8.82], [7.65, 4.59, 10.98], [6.12, 3.06, 10.97], [6.11, 3.06, 13.13], [7.65, 4.59, 13.15], [7.65, 4.59, 15.28], [6.13, 3.06, 15.32], [6.1, 3.09, 17.37], [7.64, 4.63, 17.47], [7.65, 7.65, 6.75], [6.12, 6.12, 6.65], [6.12, 6.12, 8.84], [7.65, 7.65, 8.82], [7.65, 7.65, 10.98], [6.12, 6.12, 10.97], [6.11, 6.12, 13.14], [7.65, 7.65, 13.15], [7.65, 7.65, 15.27], [6.11, 6.12, 15.32], [6.13, 6.11, 17.36], [7.66, 7.65, 17.44], [7.65, 10.71, 6.75], [6.12, 9.18, 6.65], [6.12, 9.18, 8.84], [7.65, 10.71, 8.82], [7.65, 10.71, 10.98], [6.12, 9.18, 10.97], [6.12, 9.18, 13.13], [7.65, 10.7, 13.15], [7.64, 10.72, 15.27], [6.1, 9.18, 15.31], [6.15, 9.14, 17.37], [7.64, 10.66, 17.43], [4.57, 11.39, 31.77], [0.4, 2.54, 31.19], [3.16, 2.82, 30.99], [5.11, 1.16, 29.85], [8.09, 1.27, 29.31], [1.91, 1.38, 28.94], [3.86, 11.95, 27.81], [6.63, -0.02, 27.25], [2.51, 3.33, 27.0], [5.73, 0.68, 24.71], [1.61, 4.03, 24.46], [2.09, 1.3, 23.84], [4.06, 11.76, 22.74], [0.1, 2.81, 22.37], [3.0, 2.95, 21.74], [5.05, 1.2, 20.72], [5.24, 10.71, 19.79], [1.23, 1.83, 20.01], [6.87, 2.21, 31.77], [2.69, 5.6, 31.19], [5.46, 5.88, 30.99], [7.4, 4.22, 29.85], [1.21, 4.33, 29.31], [4.2, 4.44, 28.94], [6.15, 2.78, 27.81], [8.92, 3.04, 27.25], [4.81, 6.39, 27.0], [8.02, 3.74, 24.71], [3.91, 7.09, 24.46], [4.34, 4.33, 23.8], [6.38, 2.59, 22.78], [2.41, 5.9, 22.29], [5.42, 5.98, 21.82], [7.4, 4.2, 20.73], [7.68, 1.5, 19.82], [3.76, 4.95, 20.0], [9.16, 5.27, 31.77], [4.99, 8.66, 31.19], [7.75, 8.94, 30.99], [0.52, 7.28, 29.85], [3.5, 7.39, 29.31], [6.5, 7.5, 28.94], [8.44, 5.84, 27.81], [2.04, 6.1, 27.25], [7.1, 9.45, 27.0], [1.14, 6.8, 24.71], [6.2, 10.15, 24.46], [6.63, 7.39, 23.86], [8.64, 5.66, 22.77], [4.63, 8.91, 22.3], [7.71, 9.03, 21.9], [0.42, 7.26, 20.71], [1.07, 4.61, 19.8], [5.96, 8.03, 20.04], [2.28, 8.33, 31.77], [7.28, 11.72, 31.19], [0.87, 12.0, 30.99], [2.82, 10.34, 29.85], [5.8, 10.45, 29.31], [8.79, 10.55, 28.94], [1.56, 8.9, 27.81], [4.33, 9.16, 27.25], [0.22, 0.27, 27.0], [3.43, 9.86, 24.71], [8.49, 0.97, 24.46], [8.95, 10.45, 23.9], [1.74, 8.74, 22.73], [6.95, 11.96, 22.35], [0.78, 12.09, 21.91], [2.67, 10.37, 20.69], [3.1, 7.64, 19.82], [8.17, 11.01, 20.05]], "largest_force_eV_per_A": 0.054}, "run_times": ["structure search with the learned potential PET-MAD and D3 (216 atoms): 279 s on 16 vCPUs (AMD EPYC).", "r²SCAN+rVV10 relaxation of a slab in our DFT code, 3 runs (72 to 216 atoms): 54 to 2,287 s each on 16 vCPUs (AMD EPYC).", "r²SCAN+rVV10 single point of a slab in our DFT code (216 atoms): 384 s on 60 vCPUs (Intel Xeon).", "r²SCAN+rVV10 single point of a slab in our DFT code, 2 runs (72 to 144 atoms): 155 to 188 s each on 16 vCPUs (AMD EPYC)."]}